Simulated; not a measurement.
{"fragment": "cyclo[CH(O)CHCHCHCHCH]", "formula": "C6H6O", "face": "Ir(211)", "about": "Part of a network of reactions for the thermal atomic layer deposition of Ir on itself. The slab was cut from the crystal at rev-vdW-DF2's lattice (a = 3.859 Å), and is 8.5 Å thick, with its lowest 50% of atoms held. It has (111) terraces three atoms wide, between (100) steps. In rev-vdW-DF2's tests of this slab with Cl, CO and an adatom, a finer k-mesh than the energies' moved an energy of adsorption by up to 0.008 eV (0.4%), a wider cell (where the site was the same) by 0.009 eV (0.5%), and more held layers by 0.02 eV (1.2%), where the percentages are of those energies' mean size.", "method": "Plane-wave PAW DFT. rev-vdW-DF2 made the structures and vibrations, from starts that learned potentials proposed, and r²SCAN+rVV10, optB88-vdW and RPBE are single points on those structures. optB88-vdW is close kin to rev-vdW-DF2, so their agreement shows little, and RPBE has no dispersion, so it binds large fragments too weakly. A star marks what is adsorbed. Each fragment is alone in its cell on a clean face, where a film that grows is crowded and rough. Energies are electronic, with no zero-point energy unless they say so. The slab is Ir72, with its lowest 36 atoms held, in a cell of 1.09 nm² by 25 Å, with a dipole correction. Its k-mesh is 2×2 shifted for structures and 3×3 shifted for energies, which are extrapolated from a Gaussian smearing of 0.2 eV. Each energy had a search for lower electronic states. rev-vdW-DF2's also tested for a magnet, and the other methods have spin only where it found one. Free molecules and solids were relaxed in rev-vdW-DF2 too, in cells and meshes of their own, and each method has one cutoff for them and the slab. Atoms count as bonded within 1.22 times the sum of their covalent radii plus 0.1 Å, and hollows of different stacking aren't told apart. Wavenumbers are with the slab held still, so by the reduced mass the stretch of a bond to one of its atoms is too low, by up to about half where that atom is much the lighter.", "search": "The learned potential PET-MAD relaxed 112 starts, which were made by docking it at random sites. It then tried 96 changes to the lowest. Another learned potential relaxed 144 more starts. DFT relaxed 4 of the proposed structures.", "known_errors": ["Against 9 binding energies of H, O and small molecules on Ru, Rh and Ir, derived from measurements, the mean absolute error was 0.33 eV (29% of the mean size) in rev-vdW-DF2, 0.49 (43%) in r²SCAN+rVV10, 0.33 (29%) in optB88-vdW and 0.29 (25%) in RPBE. In rev-vdW-DF2, all of them were too strong. RPBE's error is mostly that of NH₃ and two alkanes, which it binds too weakly or not at all. In rev-vdW-DF2, 7 differences between them of over 0.2 eV (0.61 on average) were 25% off, and 100% had the right sign. So rev-vdW-DF2 missed our pass mark (0.2 eV and 25%, with differences under 50% off and 85% right in sign). Trends between faces are barely tested. No measured case had a halogen, a precursor or a large ligand, or was on Mo or a compound.", "A random 75 early fragments were searched again, about three times as hard and from another seed. In rev-vdW-DF2 that found a state over 0.1 eV lower (3% of a mean formation energy) in 6 of them, by at most 0.8 eV. The larger ones among them had had about 50 to 65 starts on PET-MAD, where later ones have 112."], "first_starts_that_became_something_else_on_PET-MAD": {"cyclo[C(O)CHCHCHCHCH]* + H*": 22, "cyclo[CCHCH(O)CHCHCH]* + H*": 9, "[CH]1[CH][CH][CH]2[O][CH]2[CH]1*": 4, "CHCHCHCHCHCHO*": 4, "others": 10}, "formation_energy_eV": {"reaction": "H2O(g) + 6 CH4(g) → cyclo[CH(O)CHCHCHCHCH]* + 10 H2(g)", "rev-vdW-DF2": 4.6, "r²SCAN+rVV10": 5.08, "optB88-vdW": 4.66, "RPBE": 7.08, "range": "2.48 eV, 46% of their mean size (0.48 eV without RPBE)", "signs": "agree"}, "in_rev-vdW-DF2": {"bonded": "O to 1 Ir; C to 1 Ir (×5)", "bonds_to_the_slab_Å": {"O1–Ir(s)": [2.01], "C4–Ir(s)": [2.17], "C6–Ir(s)": [2.15], "C8–Ir(s)": [2.48], "C10–Ir(s)": [2.14], "C12–Ir(s)": [2.14]}, "own_bonds_Å": {"O1–C2": 1.42, "C2–C4": 1.52, "C4–C6": 1.43, "C6–C8": 1.42, "C8–C10": 1.45, "C2–C12": 1.52, "C10–C12": 1.44}, "bader_charge_e": -0.44, "bader_charges_e": {"O1": -0.91, "C2": 0.55, "C4": -0.09, "C6": -0.08, "C8": -0.05, "C10": -0.08, "C12": -0.1}, "work_function_eV": {"clean": 5.53, "with_it": 4.61}, "d_band_centre_of_the_bonded_atoms_when_clean_eV": -2.03, "largest_move_of_a_slab_atom_Å": 0.14, "wavenumbers_cm-1": "64 122 131 245 327 368 439 446 478 496 555 576 671 776 819 825 853 895 906 930 952 968 995 1092 1101 1125 1245 1256 1289 1345 1373 1407 1426 2835 3054 3058 3065 3076 3087", "poses_and_their_eV_above_it_on_the_structures_mesh": [["O to 1 Ir; C to 1 Ir (×5)", 0.0], ["O to 1 Ir; C to 1 Ir (×4)", 0.0], ["O to 1 Ir; C to 1 Ir (×5)", 0.03], ["O to 1 Ir; C to 1 Ir (×5)", 0.1]], "structure_Å": "O1 0.00 0.00 1.30; C2 0.63 0.89 2.20; H3 0.36 0.50 3.21; C4 0.05 2.29 2.07; H5 -1.01 2.35 2.32; C6 0.84 3.47 2.20; H7 0.42 4.43 2.51; C8 2.23 3.35 1.92; H9 2.84 4.26 1.83; C10 2.92 2.08 2.03; H11 3.97 2.09 2.33; C12 2.15 0.86 2.07; H13 2.62 -0.03 2.48; Ir(s) 0.26 0.44 -0.65; Ir(s) 0.56 3.08 0.11; Ir(s) 2.76 1.26 0.06"}, "run_times": ["a search for a fragment's poses with the learned potential PET-MAD (85 atoms): 907 s on 16 vCPUs (Intel Xeon).", "relaxations with a learned potential, and not DFT (85 atoms): 22 s on one shared H100.", "rev-vdW-DF2 relaxation of a slab, 5 runs (72 to 85 atoms): 37 to 704 s each on 16 vCPUs (AMD EPYC, Intel Xeon).", "rev-vdW-DF2 single point on a slab, with a search for lower electronic states, 3 runs (72 to 85 atoms): 23 to 1,169 s each on 16 vCPUs (AMD EPYC, Intel Xeon).", "r²SCAN+rVV10 single point on a slab, with a search for lower electronic states, 2 runs (72 to 85 atoms): 120 to 216 s each on 16 vCPUs (AMD EPYC).", "optB88-vdW single point on a slab, with a search for lower electronic states, 2 runs (72 to 85 atoms): 48 to 85 s each on 16 vCPUs (AMD EPYC).", "RPBE single point on a slab, with a search for lower electronic states, 2 runs (72 to 85 atoms): 37 to 155 s each on 16 vCPUs (AMD EPYC, Intel Xeon).", "rev-vdW-DF2 force constants of an adsorbate by finite differences in the DFT code, 3 runs (85 atoms): 506 to 1,000 s each on 16 vCPUs (AMD EPYC, Intel Xeon)."]}